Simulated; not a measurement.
{"formula": "BaLaAuS3", "space_group": "Pnma", "property": "spin–orbit splittings at the band edges", "method": {"name": "r²SCAN with spin–orbit coupling", "program": "dft", "known_error": "In our tests on 11 semiconductors with no atom heavier than tellurium, r²SCAN's split-off energies were typically 5% under the measured ones (in Carrier and Wei, arXiv:cond-mat/0403409), while its gaps are usually too narrow, and its spin splittings have had only one test against measurement (Sakano et al., arXiv:1205.3005)."}, "notes": ["The bands, and so the gap, were made self-consistent with spin–orbit coupling, with no atom moved.", "The crystal has an inversion, which with time reversal keeps every level twofold, so no band's spins are split.", "The remaining notes are on the crystal's structure and ground state.", "The gap in r²SCAN+rVV10 is typically 20 to 30% too narrow, by our tests."], "values": {"r²SCAN_gap_without_the_coupling_eV": 2.07, "r²SCAN_gap_with_the_coupling_eV": 2.04, "valence_top_at": "Γ", "conduction_bottom_at": "Γ", "valence_spin_splitting_meV": 0, "valence_spin_splitting_coefficient_α_eV_Å": 0, "conduction_spin_splitting_meV": 0, "conduction_spin_splitting_coefficient_α_eV_Å": 0}, "structure": {"cell": {"a": 10.695, "b": 4.205, "c": 13.652}, "sites": [["Ba", "4c", 0.2409, 0.25, 0.003], ["La", "4c", 0.4952, 0.25, 0.7537], ["Au", "4c", 0.2544, 0.25, 0.284], ["S", "4c", 0.0679, 0.25, 0.393], ["S", "4c", 0.247, 0.25, 0.6713], ["S", "4c", 0.4457, 0.25, 0.3885]], "relaxed_in": "r²SCAN+rVV10", "starting_structure": "a calculated one from the Open Quantum Materials Database"}, "ground_state": {"method": "r²SCAN+rVV10", "program": "dft", "energy_above_hull_meV_per_atom": 27, "magnetic_order": "none"}, "notes_on_the_results": {"notes": ["Without the coupling, neither edge is a threefold level that lies clear of the other bands, so no split-off energy is given."]}, "run_times": {"this_property": ["r²SCAN single point (24 atoms, 20 k-points): 17 s on 4 vCPUs (AMD EPYC).", "r²SCAN single point (24 atoms, 72 k-points): 13 s on 16 vCPUs (AMD EPYC).", "r²SCAN single point with band energies (24 atoms, 20 k-points, bands at 45 k-points): 25 s on 16 vCPUs (AMD EPYC).", "r²SCAN single point with band energies (24 atoms, 20 k-points, bands at 4 k-points): 22 s on 4 vCPUs (AMD EPYC).", "r²SCAN+SOC single point with band energies (24 atoms, 20 k-points, with a search for the band edges over many further k-points): 23 s on 16 vCPUs (AMD EPYC).", "Together these used 19 vCPU-minutes."]}}